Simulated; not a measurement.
{"formula": "TiAl", "space_group": "P4/mmm", "property": "the elastic constants, and the bulk, shear and Young's moduli", "method": {"name": "small strains, starting from the crystal as relaxed in PBEsol", "program": "our DFT code", "run_in": "PBEsol", "as_run": ["Our DFT code strained the relaxed crystal, in PBEsol."], "in_general": "The cell is strained slightly along each independent direction, its atoms are relaxed, and the elastic constants are read from the stresses, in the ground state's own method and magnetic order. The moduli are Hill's means for a dense polycrystal at 0 K. They say how a perfect crystal gives at first, and nothing of when it yields or breaks. Our DFT code, VASP or ABINIT gives the forces and stresses, and our own scripts fit the constants to them. Outside our DFT code they also relax the atoms, and they correct VASP's stress for its cutoff."}, "notes": ["Our DFT code strained the relaxed crystal, in PBEsol."], "structure": {"cell": {"a": 2.796, "c": 4.036}, "sites": [["Ti", "1a", 0, 0, 0], ["Al", "1d", 0.5, 0.5, 0.5]], "relaxed_in": "PBEsol", "starting_structure": "a calculated one from the Materials Project"}, "values": {"bulk_modulus_in_GPa": 121, "shear_modulus_in_GPa": 72, "Young's_modulus_in_GPa": 180}, "notes_on_the_results": {"notes": ["Elastic constants in GPa (atoms relaxed under strains of about 2%, x along a and y in the plane of a and b): C₁₁ = 211, C₁₂ = 62.5, C₁₃ = 92.2, C₃₃ = 176, C₄₄ = 121, C₆₆ = 40.3.", "A polycrystal, by Hill's mean: bulk modulus 121 GPa, shear modulus 71.8 GPa, Young's modulus 180 GPa, Poisson's ratio 0.25."]}, "run_times": {"this_calculation": ["Our DFT code, PBEsol relaxation in a fixed cell for the elastic constants, 4 runs (2 atoms, 16,820 k-points, 1 step): 3 to 10 s each on 16 vCPUs, summing to 28 s."]}}